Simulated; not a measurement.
{"formula": "Zr3Ga2", "space_group": "P4/mbm", "property": "magnetic moments under pressure", "method": {"name": "r²SCAN, from cells of slightly less and more volume with the shape and atoms relaxed, at 0 K", "program": "dft", "known_error": "In our tests of r²SCAN on three strongly magnetic metals, the net moment's fall with pressure was within 12% of the measured one in two of them, but three times too small in YFe₂, and in 29 crystals whose d ln m/d ln V was 1 or more, another meta-GGA found no magnetic order in half, and typically differed by a factor of two in the rest."}, "notes": ["The remaining notes are on the crystal's structure and ground state.", "r²SCAN can give a metal moments that are too large, or that the real one lacks, and can choose the wrong order."], "values": {"log_moment_slope_with_log_volume": 2.61, "hydrostatic_bulk_modulus_GPa": 115}, "structure": {"cell": {"a": 7.325, "c": 3.726}, "sites": [["Zr", "2a", 0, 0, 0], ["Zr", "4h", 0.1768, 0.6768, 0.5], ["Ga", "4g", 0.3779, 0.8779, 0]], "relaxed_in": "r²SCAN", "starting_structure": "a measured one from the Crystallography Open Database"}, "ground_state": {"method": "r²SCAN", "program": "dft", "energy_above_hull_meV_per_atom": 0, "magnetic_order": "antiferromagnetic"}, "notes_on_the_results": {"notes": ["With 2% less and more volume (steps of 0.02 in ln V), and the shape and atoms relaxed, in the same magnetic order, the pressure changes by +2.39 and −2.20 GPa, which is a bulk modulus of 115 GPa. Each 1% of volume changes a by 0.28% and c by 0.43%.", "The integral of the spin density's size, which is 0.31 μB per atom, changes by −5.30% when squeezed and by +5.14% when stretched, so d ln m/d ln V is 2.61."]}, "run_times": {"this_property": ["r²SCAN relaxation in a fixed cell, 7 runs (20 atoms, 250 k-points, spin-polarised): from 36 s (1 step) to 71 s (3 steps) on 16 vCPUs (AMD EPYC), summing to 6.2 min."]}}